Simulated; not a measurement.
{"formula": "Li6Ir2Ge", "space_group": "R-3m", "property": "orbital make-up of the electronic states", "method": {"name": "r²SCAN, with Löwdin's projections of the states", "program": "our DFT code", "known_error": "In our tests on 61 crystals, our DFT code and VASP agreed within 0.05 eV on a centre and 1 point on a share nine times in ten, but another choice of orbitals often changes a share by 10 to 60% of itself, and typically moves a centre by 0.1 eV, or by 0.3 for an early metal's d and 0.7 for a metal's p."}, "notes": ["Our DFT code projects the states on free atoms' orbitals, made orthogonal by Löwdin's method, and our own script averages over energy, so counts and shares are approximate.", "A shell's centre is the mean energy of the middle 80% of its filled states, over all its element's atoms, and its marks are the means around their 10% and 90% points. Its count includes its share of the bonds, so a formally empty shell has one too.", "Energies are from the Fermi level, and states are counted down to −12 eV, or −17 for Ge 4s and Ge 4p. A shell may have gaps between its marks, so its centre is a mean and needn't be a level. Weight in a distant band can pull a mark far out, and the centre too.", "Densities of states are of both spins, and are converged to about 5%, except beside narrow peaks and in dips. Those at the Fermi level are averaged over about 0.1 eV, so beside a steep edge they take in its tail.", "The rest of the states lies in shells that aren't named, such as most elements' outer s, or in no orbital, as between the atoms. Most metals' empty p shells aren't projected on, so their neighbours' counts and shares take in part of that weight.", "These states are calculated without spin–orbit coupling, which would split Ir 5d."], "values": {"filled_shells": {"Ir 5d": {"electrons_per_atom": 8.4, "centre_eV": -2.17, "lower_mark_eV": -3.7, "upper_mark_eV": -1.0}, "Ge 4s": {"electrons_per_atom": 1.5, "centre_eV": -8.69, "lower_mark_eV": -9.4, "upper_mark_eV": -3.2}, "Ge 4p": {"electrons_per_atom": 3.5, "centre_eV": -2.77, "lower_mark_eV": -4.8, "upper_mark_eV": -0.4}}, "states_at_the_fermi_level_per_eV_per_atom": 0.37, "mean_states_per_eV_per_atom_in_ranges_from_the_fermi_level": {"−1.5 to 0 eV": 0.57, "−0.3 to 0 eV": 0.39, "0 to 0.3 eV": 0.33, "0 to 1.5 eV": 0.28}, "shares_at_the_fermi_level_percent": {"Ir 5d": 33, "Ge 4p": 30, "Ge 4s": 1, "the rest": 36}, "states_at_the_fermi_level_per_eV_per_atom_of_its_element": {"Ir 5d": 0.55, "Ge 4s": 0.029, "Ge 4p": 0.99}}, "structure": {"cell": {"a": 7.515, "c": 7.374}, "sites": [["Li", "18f", 0.328, 0, 0], ["Ir", "6c", 0, 0, 0.1704], ["Ge", "3b", 0, 0, 0.5]], "relaxed_in": "r²SCAN", "starting_structure": "a calculated one from the Alexandria database"}, "ground_state": {"method": "r²SCAN", "program": "our DFT code", "energy_above_hull_meV_per_atom": 67, "magnetic_order": "none"}, "notes_on_the_results": {"notes": ["Within 1.5 eV of the Fermi level the density of states, per eV and atom and averaged over about 0.1 eV, is highest (1.39) at −1.35 eV. It stays above half of that from −1.83 to −1.12 eV, which reaches beyond those 1.5 eV. Within 1.5 eV of the Fermi level it is lowest (0.20) at +0.65 eV."]}, "run_times": {"this_property": ["Our DFT code, r²SCAN single point with density of states (9 atoms, 7×7×7 k-mesh, 14×14×14 k-mesh for the density of states): 9 s on 16 vCPUs (Intel Xeon)."]}}